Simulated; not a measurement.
{"step": "Mo(C2H5)F* → Mo(C2H5)* + F*", "face": "Mo(110)", "about": "Part of a network of reactions for the thermal atomic layer deposition of Mo on itself. The slab was cut from the crystal at rev-vdW-DF2's lattice (a = 3.149 Å), and is 6.7 Å thick, with its lowest 50% of atoms held. In rev-vdW-DF2's tests of this slab with Cl, CO and an adatom, a finer k-mesh than the energies' moved an energy of adsorption by up to 0.03 eV (1.5%), a wider cell (where the site was the same) by 0.02 eV (0.8%), and more held layers by 0.02 eV (0.9%), where the percentages are of those energies' mean size. ", "method": "Plane-wave PAW DFT in our DFT code. rev-vdW-DF2 made the structures and vibrations, from starts that learned potentials proposed, and r²SCAN+rVV10, optB88-vdW and RPBE are single points on those structures. optB88-vdW is close kin to rev-vdW-DF2, so their agreement shows little, and RPBE has no dispersion, so it binds large fragments too weakly. A star marks what is adsorbed. Each fragment is alone in its cell on a clean face, where a film that grows is crowded and rough. Energies are electronic, with no zero-point energy unless they say so. The slab is Mo64, with its lowest 32 atoms held, in a cell of 1.12 nm² by 25 Å, with a dipole correction. Its k-mesh is 2×2 shifted for structures and 3×3 for energies, which are extrapolated from a Gaussian smearing of 0.2 eV. Each energy had a search for lower electronic states. rev-vdW-DF2's also tested for a magnet, and the other methods have spin only where it found one. Wavenumbers are with the slab held still, so by the reduced mass the stretch of a bond to one of its atoms is too low, by up to about half where that atom is much the lighter. Reactants and products are each at their lowest found, and apart, from runs that aren't among those timed here. Atoms count as bonded within 1.22 times the sum of their covalent radii plus 0.1 Å, and hollows of different stacking aren't told apart.", "search": "The learned potential PET-MAD began 18 scans and 40 guesses with the bonds half made, and refined the lowest, which it also tried at 24 other places. Another learned potential climbed from 32 copies of the lowest tops. DFT tried 4 of the lowest paths, and a lower one may exist. Moves between sites and conformers are taken to be faster than the step. One calculator jumped between all these structures, which is the likely cause of any warning on its trajectory's energy.", "known_errors": ["Against 15 barriers of small molecules on Ru, Rh, Ir and NiAl, derived from measurements (three are those of functionals that match molecular beams, one of them RPBE), the mean absolute error was 0.41 eV (46% of the mean size) in rev-vdW-DF2, 0.50 (55%) in r²SCAN+rVV10, 0.35 (39%) in optB88-vdW and 0.16 (18%) in RPBE. On average rev-vdW-DF2 put the 7 from the gas 0.56 eV (77%) too low, the 5 splittings on the surface 0.29 eV (31%) too low and the 3 recombinations 0.28 eV (22%) too high. In rev-vdW-DF2, 29 differences between them of over 0.2 eV (0.87 on average) were 58% off, and 86% had the right sign. So rev-vdW-DF2 missed our pass mark (0.2 eV and 25%, with differences under 50% off and 85% right in sign). RPBE met it. Trends between faces are barely tested. No measured case had a halogen, a precursor or a large ligand, or was on Mo or a silicide.", "In all 26 whole reactions that were checked against tabulated enthalpies (of metal halides, carbonyls and RuO₄), all four methods put the way from the gaseous precursor to the film too far uphill, by a mean 1.6 to 1.9 eV a molecule (47% to 57% of the mean size). Their spread doesn't show this error, and how it's shared among the steps is unknown.", "A random 162 steps were searched again on PET-MAD alone, about three times as hard and from another seed. In rev-vdW-DF2 its top was over 0.1 eV lower (about 14% of a typical barrier) in 24, and that much higher in 11. Only 10 of the lower ones were converged saddles that lead to the products, and those were at most 0.5 eV lower.", "As a test of the program alone, VASP made r²SCAN+rVV10 single points on the same structures for 1099 steps of smaller fragments without spin. Its barriers differed from our DFT code's by a mean 0.004 eV (0.6% of their mean size), and by at most 0.03."], "outcome": "The top is a saddle that was converged on DFT's forces, with a negative curvature along its mode. DFT relaxations from its two sides gave the structures before and after it. Those could stop at 0.05 eV/Å, so either may be a shelf and no true minimum.", "top_above_the_reactants_eV": {"rev-vdW-DF2": 0.68, "r²SCAN+rVV10": 0.7, "optB88-vdW": 0.68, "RPBE": 0.69, "range": "0.02 eV, 3% of their mean size (0.02 eV without RPBE)"}, "reaction_energy_eV": {"rev-vdW-DF2": 0.51, "r²SCAN+rVV10": 0.5, "optB88-vdW": 0.52, "RPBE": 0.58, "range": "0.08 eV, 15% of their mean size (0.02 eV without RPBE)", "signs": "agree"}, "rates": {"about": "By transition-state theory, at kT/h over the highest in free energy of the top and the two sides, with no tunnelling, diffusion or count of equivalent paths. Where two fragments meet, a constant is per site, and is to be multiplied by both coverages. The adsorbate's atoms vibrate harmonically on a rigid slab, with imaginary modes and those under 50 cm⁻¹ raised to that, which understates the entropy of what is loosely bound.", "°C": [200, 300, 400], "forward": {"rev-vdW-DF2_zero_point_change_to_the_top_eV": -0.02, "rev-vdW-DF2_prefactor_over_the_top_at_300_°C_per_s": "4.2e+12", "log10_rate_constant_per_s": {"rev-vdW-DF2": [5.5, 6.8, 7.7], "r²SCAN+rVV10": [5.4, 6.7, 7.6], "optB88-vdW": [5.6, 6.8, 7.7], "RPBE": [5.4, 6.7, 7.6], "range": [0.2, 0.1, 0.1], "range_without_RPBE": [0.2, 0.1, 0.1]}}, "backward": {"rev-vdW-DF2_zero_point_change_to_the_top_eV": -0.01, "rev-vdW-DF2_prefactor_over_the_top_at_300_°C_per_s": "4.2e+12", "log10_rate_constant_per_s": {"rev-vdW-DF2": [10.9, 11.2, 11.4], "r²SCAN+rVV10": [10.6, 10.9, 11.2], "optB88-vdW": [10.9, 11.2, 11.5], "RPBE": [11.5, 11.7, 11.9], "range": [0.9, 0.8, 0.7], "range_without_RPBE": [0.3, 0.3, 0.3]}}}, "in_rev-vdW-DF2": {"apart": {"Mo(C2H5)F*": "Mo to 4 Mo; C to 1 Mo; H to 1 Mo; F to 1 Mo", "Mo(C2H5)*": "Mo to 4 Mo; C to 1 Mo; H to 1 Mo", "F*": "F to 3 Mo"}, "along_the_path": {"before": {"eV_against_the_top_on_the_structures_mesh": -0.68, "parting_Mo1–F9_Å": 2.05, "bonded": "Mo to 4 Mo; C to 1 Mo; H to 1 Mo; F to 1 Mo"}, "top": {"eV_against_the_top_on_the_structures_mesh": 0.0, "parting_Mo1–F9_Å": 2.78, "bonded": "Mo to 4 Mo; C to 1 Mo; H to 1 Mo; F to 2 Mo"}, "after": {"eV_against_the_top_on_the_structures_mesh": -0.09, "parting_Mo1–F9_Å": 3.4, "bonded": "Mo to 4 Mo; C to 1 Mo; H to 1 Mo; F to 2 Mo"}}, "at_the_top": {"bonds_to_the_slab_Å": {"Mo1–Mo(s)": [2.36, 2.59, 2.79, 2.95], "C2–Mo(s)": [2.44], "H4–Mo(s)": [2.08], "F9–Mo(s)": [2.09, 2.48]}, "own_bonds_Å": {"Mo1–C2": 2.15, "C2–H3": 1.1, "C2–H4": 1.14, "Mo1–C5": 2.62, "C2–C5": 1.52, "C5–H6": 1.13, "C5–H7": 1.1, "C5–H8": 1.1}, "bader_charge_e": -0.77, "bader_charges_e": {"Mo1": 0.35, "C2": -0.38, "H3": 0.03, "H4": -0.02, "C5": -0.02, "H6": -0.05, "H7": 0.03, "H8": 0.03, "F9": -0.74}, "work_function_eV": {"clean": 4.84, "with_it": 4.14}, "d_band_centre_of_the_bonded_atoms_when_clean_eV": -0.21, "largest_move_of_a_slab_atom_Å": 0.17, "wavenumbers_cm-1": "161i 81 84 105 119 136 191 209 253 276 379 442 583 879 939 974 1110 1186 1329 1369 1370 1441 2448 2644 2940 2950 3013", "structure_Å": "Mo1 0.00 0.00 1.91; C2 1.50 -1.38 2.58; H3 0.90 -2.14 3.10; H4 2.37 -1.96 2.12; C5 2.05 -0.30 3.52; H6 1.39 0.61 3.57; H7 3.02 0.09 3.17; H8 2.12 -0.65 4.56; F9 -1.96 1.97 1.86; Mo(s) -0.95 -1.56 0.07; Mo(s) -1.85 0.94 0.04; Mo(s) 1.78 -1.58 0.17; Mo(s) 0.96 1.05 0.02; Mo(s) -2.75 3.52 0.08"}}, "run_times": ["a search for a fragment's poses with the learned potential PET-MAD (73 atoms): 279 s on 16 vCPUs (AMD EPYC).", "a search for a step's saddles with the learned potential PET-MAD (73 atoms): 502 s on 16 vCPUs (AMD EPYC).", "rev-vdW-DF2 search for a saddle and its ends in our DFT code, with the learned potential PET-MAD choosing the steps, 2 runs (73 atoms): 1,329 to 2,332 s each on 16 vCPUs (Intel Xeon).", "rev-vdW-DF2 relaxation of a slab in our DFT code (64 atoms): 29 s on 16 vCPUs (AMD EPYC).", "rev-vdW-DF2 single point on a slab in our DFT code, with a search for lower electronic states, 3 runs (64 to 73 atoms): 20 to 453 s each on 16 vCPUs (AMD EPYC, Intel Xeon).", "r²SCAN+rVV10 single point on a slab in our DFT code, with a search for lower electronic states, 2 runs (64 to 73 atoms): 166 to 487 s each on 16 vCPUs (AMD EPYC, Intel Xeon).", "optB88-vdW single point on a slab in our DFT code, with a search for lower electronic states, 2 runs (64 to 73 atoms): 41 to 86 s each on 16 vCPUs (AMD EPYC).", "RPBE single point on a slab in our DFT code, with a search for lower electronic states, 2 runs (64 to 73 atoms): 45 to 51 s each on 16 vCPUs (AMD EPYC).", "searches for saddles and their ends with a learned potential, and not DFT (73 atoms): 23 s on one shared H100.", "rev-vdW-DF2 force constants of an adsorbate by finite differences in our DFT code, 2 runs (73 atoms): 345 to 1,425 s each on 16 vCPUs (AMD EPYC, Intel Xeon)."]}